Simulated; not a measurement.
{"formula": "LaMg5", "space_group": "Cmmm", "property": "orbital make-up of the electronic states", "method": {"name": "r²SCAN, with Löwdin's projections of the states", "program": "our DFT code", "known_error": "In our tests on 61 crystals, our DFT code and VASP agreed within 0.05 eV on a centre and 1 point on a share nine times in ten, but another choice of orbitals often changes a share by 10 to 60% of itself, and typically moves a centre by 0.1 eV, or by 0.3 for an early metal's d and 0.7 for a metal's p."}, "notes": ["Our DFT code projects the states on free atoms' orbitals, made orthogonal by Löwdin's method, and our own script averages over energy, so counts and shares are approximate.", "A shell's centre is the mean energy of the middle 80% of its filled states, over all its element's atoms, and its marks are the means around their 10% and 90% points. Its count includes its share of the bonds, so a formally empty shell has one too.", "Energies are from the Fermi level, and states are counted down to −12 eV, or −17 for La 5d. A shell may have gaps between its marks, so its centre is a mean and needn't be a level. Weight in a distant band can pull a mark far out, and the centre too.", "Densities of states are of both spins, and are converged to about 5%, except beside narrow peaks and in dips. Those at the Fermi level are averaged over about 0.1 eV, so beside a steep edge they take in its tail.", "The d shell of La is wide enough to take in part of the neighbours' states, so its weight in the filled states and at the Fermi level can be too high.", "The f shell of La is empty in the free atom, so its count is mixed in from other states, and its weight in the filled states and at the Fermi level depends much on the projection."], "caution": "Some of these results are doubtful; see the notes after them.", "structure": {"cell": {"a": 5.102, "b": 12.003, "c": 5.065}, "sites": [["La", "2a", 0, 0, 0], ["Mg", "2c", 0.5, 0, 0.5], ["Mg", "4i", 0, 0.3196, 0], ["Mg", "4j", 0, 0.1771, 0.5]], "relaxed_in": "r²SCAN", "starting_structure": "a calculated one from the Alexandria database"}, "values": {"filled_shells": {"La 5d": {"electrons_per_atom": 3.5, "centre_eV": -1.24, "lower_mark_eV": -3.1, "upper_mark_eV": -0.2}, "La 4f": {"electrons_per_atom": 0.1, "centre_eV": -0.81, "lower_mark_eV": -2.3, "upper_mark_eV": -0.1}}, "states_at_the_fermi_level_per_eV_per_atom": 0.62, "mean_states_per_eV_per_atom_in_ranges_from_the_fermi_level": {"−1.5 to 0 eV": 0.56, "−0.3 to 0 eV": 0.53, "0 to 0.3 eV": 0.58, "0 to 1.5 eV": 0.59}, "shares_at_the_fermi_level_percent": {"La 5d": 50, "La 4f": 2, "the rest": 47}, "states_at_the_fermi_level_per_eV_per_atom_of_its_element": {"La 5d": 1.86, "La 4f": 0.09}}, "ground_state": {"method": "r²SCAN", "program": "our DFT code", "energy_above_hull_meV_per_atom": 81, "magnetic_order": "none"}, "notes_on_the_results": {"notes": ["Within 1.5 eV of the Fermi level the density of states, per eV and atom and averaged over about 0.1 eV, is highest (0.82) at the upper end of that range. Within 1.5 eV of the Fermi level it is lowest (0.46) at −1.15 eV.", "The rest of the states lies in shells that aren't named, such as most elements' outer s, or in no orbital, as between the atoms. At the Fermi level it is so large that the named shells are a poor description. Most metals' empty p shells aren't projected on, so their neighbours' counts and shares take in part of that weight.", "The remaining notes are on the crystal's structure and ground state.", "Another structure of this formula, one built by analogy in space group P6/mmm, lies 45 meV per atom below the crystal."]}, "run_times": {"this_property": ["Our DFT code, r²SCAN single point with density of states (6 atoms, 448 k-points, 2,548-point k-mesh for the density of states): 27 s on 16 vCPUs (Intel Xeon)."]}}